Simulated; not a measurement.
{"formula": "Mn4ZnSnC2", "space_group": "P-6m2", "property": "relaxed structure and formation energy", "method": {"name": "r²SCAN", "program": "dft", "known_error": "On magnetic metals in our tests, it missed measured formation enthalpies by 0.08 eV per atom and volumes by 2% on average. Its competing phases and elements may have used any of our builds. Put on one zero, their energies agreed within 0.13 meV per atom in nine of ten, but about one magnetic run in fifty ended in another state."}, "notes": ["A learned potential took the relaxation's first steps, and DFT finished it. No distortion of lower symmetry was looked for, except any that an order of spins or orbitals brings, so the crystal may be unstable against one.", "The values with spin–orbit coupling rest on a further run, with no atom moved and the spins started along c. All the others leave it out.", "The hull is built from a list of measured and predicted phases of these elements, in the same method. Most of those were relaxed by a learned potential and then loosely by DFT, which in a few left the potential's cell as it was.", "In our tests the cohesive energies of 22 transition metals missed by 0.4 eV per atom on average, and a compound carries its elements' errors in proportion.", "The states at the Fermi level are averaged over about 0.1 eV.", "A label such as Mn1 counts that element's sites, in the structure's order.", "Our list of phases has no other structure of this formula, so none was compared.", "r²SCAN puts grey tin, the reference for Sn, about 0.1 eV per atom too far below white tin, the metal (against the real difference in Mehl et al., arXiv:2010.07168). So a metal's formation energy can be about 0.1 eV too high for each Sn atom, as our fit to measured intermetallics also finds, with a wide scatter. That changes its energy above the hull only where elemental Sn is a competing phase.", "r²SCAN can give a metal moments that are too large, or that the real one lacks, and can choose the wrong order."], "values": {"formation_energy_eV_per_atom": 0.009, "energy_above_hull_meV_per_atom": 102, "cohesive_energy_eV_per_atom": 4.1, "band_gap_eV": 0.0, "states_at_fermi_level_per_eV_per_atom": 0.35, "unenhanced_sommerfeld_coefficient_mJ_per_K2_per_mol_of_atoms": 0.82, "density_g_per_cm3": 7.11, "volume_Å3_per_atom": 12.49, "magnetic_order": "antiferromagnetic", "kind_of_order_is_decided_in_this_method": true, "net_moment_μB_per_formula_unit": 0.0, "formation_energy_with_spin_orbit_eV_per_atom": 0.01, "band_gap_with_spin_orbit_eV": 0.0, "states_at_fermi_level_with_spin_orbit_per_eV_per_atom": 0.35, "dimensions_of_bonding": 3, "is_polar": false, "nearest_neighbours_Å": {"Mn–C": 2.0, "Mn–Zn": 2.71, "Mn–Sn": 2.9}, "neighbours": {"Mn1": "3 C at 2.02 Å, 9 Mn (3 at 2.69 and 6 at 2.98 Å) and 3 Sn at 2.90 Å", "Mn2": "3 C at 2.00 Å, 9 Mn (3 at 2.69 and 6 at 2.98 Å) and 3 Zn at 2.71 Å", "Zn": "6 Mn at 2.71 Å and 6 Zn at 2.98 Å [anticuboctahedron]", "Sn": "6 Mn at 2.90 Å and 6 Sn at 2.98 Å [anticuboctahedron]", "C": "6 Mn (3 at 2.00 and 3 at 2.02 Å) [CMn₆ octahedron, angles 84 to 97°]"}, "lowest_mixture_of_other_formulas": [{"formula": "Mn3ZnC", "space_group": "Pm-3m", "share_of_atoms": 0.625, "formation_energy_eV_per_atom": -0.117, "structure_is_from": "the Materials Project"}, {"formula": "Mn3SnC", "space_group": "Pm-3m", "share_of_atoms": 0.208, "formation_energy_eV_per_atom": -0.094, "structure_is_from": "the Materials Project"}, {"formula": "C", "share_of_atoms": 0.083}, {"formula": "Sn", "share_of_atoms": 0.083}], "energy_above_that_mixture_meV_per_atom": 102}, "structure": {"cell": {"a": 2.983, "c": 12.966}, "sites": [["Mn", "2g", 0, 0, 0.32], ["Mn", "2h", "1/3", "2/3", 0.1611], ["Zn", "1a", 0, 0, 0], ["Sn", "1d", "1/3", "2/3", 0.5], ["C", "2i", "2/3", "1/3", 0.2387]], "relaxed_in": "r²SCAN", "before_relaxation": {"source": "a calculated one from the Open Quantum Materials Database", "space_group": "P-6m2", "cell": {"a": 2.988, "c": 12.528}, "sites": [["Mn", "2g", 0, 0, 0.3238], ["Mn", "2h", "1/3", "2/3", 0.166], ["Zn", "1a", 0, 0, 0], ["Sn", "1d", "1/3", "2/3", 0.5], ["C", "2i", "2/3", "1/3", 0.2427]]}}, "notes_on_the_results": {"notes": ["Through its 3 C, each Mn shares edges with 3 Mn, and corners with 9 Mn (Mn–C–Mn 95 to 179°). That count leaves out Zn and Sn.", "The formation energy is relative to antiferromagnetic δ-Mn (lower in r²SCAN than its usual form), hcp Zn, grey Sn and graphite."]}, "run_times": {"relaxation_and_ground_state": ["The learned potential PET-OMat, first guess at the structure, which DFT may not use (8 atoms): 15 s on 4 vCPUs (AMD EPYC).", "r²SCAN single point, 19 runs: from 9 s (8 atoms, 432 k-points, light settings) to 31 s (8 atoms, 1,156 k-points, spin-polarised) on 4 vCPUs (AMD EPYC), summing to 5.6 min.", "r²SCAN single point, 12 runs (16 atoms, spin-polarised): from 11 s (216 k-points, light settings) to 43 s (648 k-points) on 16 vCPUs (AMD EPYC), summing to 3.8 min.", "r²SCAN relaxation, 8 runs (spin-polarised): from 17 s (8 atoms, 507 k-points, 8 steps) to 51 s (16 atoms, 240 k-points, 7 steps) on 16 vCPUs (AMD EPYC), summing to 4.5 min.", "r²SCAN single point with band energies (16 atoms, 648 k-points, bands at 122 k-points, spin-polarised): 48 s on 16 vCPUs (AMD EPYC).", "r²SCAN single point with density of states (16 atoms, 200 k-points, 1,600-point k-mesh for the density of states, spin-polarised): 25 s on 16 vCPUs (AMD EPYC).", "r²SCAN+SOC single point with density of states (16 atoms, 200 k-points, 1,600-point k-mesh for the density of states): 66 s on 16 vCPUs (AMD EPYC).", "Together these used 3.2 vCPU-hours."]}}